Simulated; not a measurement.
{"material": "Fm-3m Co(100) on Pm-3m LaPb₃(100)", "family": "joints between two conductors", "design": {"substrate": "LaPb3", "film": "Co Fm-3m", "fit": 1}, "method": "One abrupt interface between two stoichiometric slabs in vacuum, at 0 K, with the film strained to the substrate. Indices are on the axes of each space group's standard setting. Each crystal was relaxed beforehand in r²SCAN+rVV10 in VASP. The learned potential PET-MAD ranked its faces and endings, and with D3 chose the arrangement, and but for magnetic metals and some other magnets set the film's thinning and inner displacements and each slab's far face, which DFT holds as they are. r²SCAN+rVV10 in our DFT code (PAW, 480 eV, dipole correction) relaxed up to 6 Å on each side of the interface, and the same atoms of each slab alone, for up to three pairs of endings. The values are those of the pair with the highest work of separation less the cost of its two cuts, which is the potential's less what the bare slabs gain in DFT.", "check_against_measurements": {"summary": "The works were compared with published values for 30 pairs. The 6 pairs of solid elements, whose values rest on estimated surface energies, were 0.27 J/m² off (root mean square), but the 24 of a metal on a carbide, nitride or boride, mostly measured as liquid drops and then raised by 28% (the median by which the solid metals' calculated surface energies exceed their liquids' measured surface tensions), were 1.3 J/m² too high on average, and their differences hardly beat predicting none (1.15 against 1.26 J/m²). The work functions of 41 faces, nearly all of elements, were 0.31 eV off, and 0.11 eV too low on average. Works between other compounds, and the distance, are unchecked. About a fifth of the library was added after this comparison: most of its magnets, ordered alloys and semimetals, every crystal of over 24 atoms, and those with Pr, Nd or a noble gas.", "properties": {"work of separation": {"bar": "missed, with an error in a change of 1.18 J/m², against a bar of 0.45 and 1.44 for predicting no change", "least_change_taken_as_resolved": "1.45 J/m²"}, "contact potential": {"bar": "missed, with an error in a change of 0.41 eV, against a bar of 0.30 and 0.82 for predicting no change", "least_change_taken_as_resolved": "0.45 eV"}}}, "warnings": ["Nothing tests how far the two crystals would react in time, or whether this interface could be grown. Other faces, endings or oxygen contents can give very different values."], "substrate": {"formula": "LaPb3", "space_group": "Pm-3m", "lattice_lengths_A": [4.921, 4.921, 4.921], "face": "(100)", "cells_in_the_ending": 1, "outer_planes_before_relaxing": "LaPb, Pb₂ at 2.5 Å", "on_the_relaxed_bare_face": "each element's outermost atom lies at a depth of 0.0 Å for Pb and 0.3 Å for La", "bare_work_function_eV": 3.38}, "film": {"formula": "Co", "space_group": "Fm-3m", "lattice_lengths_A": [3.502, 3.502, 3.502], "face": "(100)", "cells_in_the_ending": 1, "outer_planes_before_relaxing": "Co, Co at 1.8 Å", "note": "The lattice lengths are the unstrained crystal's, and the bare levels the strained film's.", "bare_work_function_eV": 4.47}, "fit": "4 cells of Co(100) on 1 of LaPb₃(100), with [01-1] along [010], in 24.2 Å² and 40 atoms; the film is strained by −0.7% and −0.7% in the plane and +0.7% along its normal", "values": {"work_of_separation_J_per_m2": 2.39, "shortest_distance_across_A": 2.8, "contact_potential_eV": 1.09}, "standard_errors": {}, "definitions": {"work_of_separation_J_per_m2": "The energy to part the interface into two relaxed slabs, with the film still strained.", "shortest_distance_across_A": "The shortest distance between an atom of the substrate and one of the film.", "contact_potential_eV": "The film's work function less the substrate's, on the bare faces that join."}, "search": ["the learned potential PET-MAD, with D3's dispersion, relaxed 32 placings of 2 pairs of endings, and has a work of separation of 3.27 J/m² for this one", "LaPb₃ ends, before relaxing and in one cell of its face, in LaPb, Pb₂ at 2.5 Å", "the potential has no spin, and was given Ni in place of Co", "in the search, ferromagnetic Co kept its bulk's structure throughout"], "other_endings": ["in the same DFT with LaPb₃ ending in Pb₂, LaPb at 2.5 Å, which ranks 0.10 J/m² behind: contact potential +0.30 eV and work of separation 2.26 J/m², with a bare work function of 4.17 eV for LaPb₃ and Co–Pb nearest across (its joined cell's furthest atom, of Pb, moved 0.15 Å)"], "bonding": "shortest distance across 2.80 Å (Co–Pb, the film's atom first); contacts within 1.17 times their covalent radii and 0.7 Å of both atoms' shortest: Co–Pb 16.5 per nm² at 2.80–2.81 Å, Co–La 16.5 per nm² at 3.04–3.05 Å", "structure": {"cell_A": [[4.921, 0.0, 0.0], [0.0, 4.921, 0.0], [0.0, 0.0, 38.4]], "symbols": "Pb Pb La Pb Pb Pb La Pb Pb Pb La Pb Co Co Co Co Co Co Co Co Co Co Co Co Co Co Co Co Co Co Co Co Co Co Co Co Co Co Co Co", "substrate_atoms": 12, "positions_from_the_learned_potential_A": [[0.0, 2.46, 6.57], [2.45, 4.91, 6.57], [4.91, 4.92, 9.33], [2.46, 2.45, 8.83], [0.0, 2.46, 11.66], [2.46, 0.0, 11.66], [0.0, 0.0, 14.12], [2.46, 2.46, 14.12], [0.0, 2.46, 16.57], [2.46, 0.0, 16.56], [4.91, 0.01, 19.02], [2.44, 2.46, 19.25], [3.66, 1.23, 31.83], [4.89, 4.92, 30.07], [3.66, 1.23, 28.31], [4.89, 4.92, 26.54], [3.66, 1.23, 24.78], [4.89, 4.92, 23.02], [3.66, 1.23, 21.25], [1.2, 1.23, 31.83], [2.43, 4.92, 30.07], [1.2, 1.23, 28.31], [2.43, 4.92, 26.54], [1.2, 1.23, 24.78], [2.43, 4.92, 23.02], [1.2, 1.23, 21.25], [3.66, 3.69, 31.83], [4.89, 2.46, 30.07], [3.66, 3.69, 28.31], [4.89, 2.46, 26.54], [3.66, 3.69, 24.78], [4.89, 2.46, 23.02], [3.66, 3.69, 21.25], [1.2, 3.69, 31.83], [2.43, 2.46, 30.07], [1.2, 3.69, 28.31], [2.43, 2.46, 26.54], [1.2, 3.69, 24.78], [2.43, 2.46, 23.02], [1.2, 3.69, 21.25]], "relaxed_positions_A": [[0.0, 2.46, 6.57], [2.45, 4.91, 6.57], [4.91, 4.92, 9.33], [2.46, 2.45, 8.83], [0.0, 2.46, 11.66], [2.46, 0.0, 11.66], [0.0, 0.0, 14.12], [2.46, 2.46, 14.12], [-0.0, 2.46, 16.52], [2.45, 0.0, 16.52], [4.91, -0.0, 18.84], [2.44, 2.46, 19.12], [3.66, 1.23, 31.87], [4.89, 4.92, 30.1], [3.66, 1.23, 28.34], [4.89, 4.92, 26.58], [3.67, 1.22, 24.81], [4.9, 4.92, 23.03], [3.65, 1.24, 21.33], [1.2, 1.23, 31.87], [2.43, 4.92, 30.1], [1.2, 1.23, 28.34], [2.43, 4.92, 26.58], [1.2, 1.22, 24.81], [2.43, 4.92, 23.05], [1.22, 1.24, 21.33], [3.66, 3.69, 31.87], [4.89, 2.46, 30.1], [3.66, 3.69, 28.34], [4.89, 2.46, 26.58], [3.67, 3.69, 24.81], [4.89, 2.46, 23.05], [3.66, 3.68, 21.33], [1.2, 3.69, 31.87], [2.43, 2.46, 30.1], [1.2, 3.69, 28.34], [2.43, 2.46, 26.58], [1.2, 3.69, 24.81], [2.44, 2.46, 23.11], [1.22, 3.68, 21.33]], "largest_force_eV_per_A": 0.029}, "run_times": ["structure search with the learned potential PET-MAD and D3 (40 atoms): 86 s on 16 vCPUs (Intel Xeon).", "r²SCAN+rVV10 relaxation of a slab in our DFT code, 5 runs (12 to 40 atoms): 33 to 644 s each on 16 vCPUs (Intel Xeon).", "r²SCAN+rVV10 single point of a slab in our DFT code, 5 runs (12 to 40 atoms): 15 to 285 s each on 16 vCPUs (Intel Xeon)."]}